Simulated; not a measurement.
{"formula": "Fe4Zn3", "space_group": "I4/mmm", "property": "relaxed structure and formation energy", "method": {"name": "r²SCAN", "program": "dft", "known_error": "On magnetic metals in our tests, it missed measured formation enthalpies by 0.08 eV per atom and volumes by 2% on average. Its competing phases and elements may have used any of our builds. Put on one zero, their energies agreed within 0.13 meV per atom in nine of ten, but about one magnetic run in fifty ended in another state."}, "notes": ["A learned potential took the relaxation's first steps, and DFT finished it. No distortion of lower symmetry was looked for, except any that an order of spins or orbitals brings, so the crystal may be unstable against one.", "The hull is built from a list of measured and predicted phases of these elements, in the same method. Most of those were relaxed by a learned potential and then loosely by DFT, which in a few left the potential's cell as it was.", "In our tests the cohesive energies of 22 transition metals missed by 0.4 eV per atom on average, and a compound carries its elements' errors in proportion.", "The states at the Fermi level are averaged over about 0.1 eV.", "A label such as Fe1 counts that element's sites, in the structure's order.", "The formation energy is relative to ferromagnetic bcc Fe and hcp Zn.", "Our list of phases has no other structure of this formula, so none was compared.", "r²SCAN puts the magnetic metals Cr, Fe and Co too low in energy beside many of their compounds, so one that has been made can seem unstable, most of all where that element is among its competing phases. In our tests, the formation energies of CoSb, Co₂P, Zr₂Co, HfCo₂, FeGe, FeSi and Cr₃Si lay about 0.1 to 0.2 eV per atom above measured ones, but those of Pt's alloys with Cr or Fe (CrPt₃, FePt, FePt₃ and Fe₃Pt) lay about as far below.", "r²SCAN can give a metal moments that are too large, or that the real one lacks, and can choose the wrong order."], "structure": {"cell": {"a": 2.979, "c": 19.939}, "sites": [["Fe", "4e", 0, 0, 0.1356], ["Fe", "4e", 0, 0, 0.4248], ["Zn", "2a", 0, 0, 0], ["Zn", "4e", 0, 0, 0.2893]], "relaxed_in": "r²SCAN", "before_relaxation": {"source": "a calculated one from the Alexandria database", "space_group": "I4/mmm", "cell": {"a": 2.97, "c": 20.199}, "sites": [["Fe", "4e", 0, 0, 0.1337], ["Fe", "4e", 0, 0, 0.4255], ["Zn", "2a", 0, 0, 0], ["Zn", "4e", 0, 0, 0.2912]]}}, "values": {"formation_energy_eV_per_atom": 0.039, "energy_above_hull_meV_per_atom": 58, "cohesive_energy_eV_per_atom": 3.26, "band_gap_eV": 0.0, "states_at_fermi_level_per_eV_per_atom": 0.55, "unenhanced_sommerfeld_coefficient_mJ_per_K2_per_mol_of_atoms": 1.31, "density_g_per_cm3": 7.88, "volume_Å3_per_atom": 12.64, "magnetic_order": "antiferromagnetic", "kind_of_order_is_decided_in_this_method": true, "net_moment_μB_per_formula_unit": 0.0, "dimensions_of_bonding": 3, "is_polar": false, "nearest_neighbours_Å": {"Fe–Fe": 2.43, "Fe–Zn": 2.59}, "neighbours": {"Fe1": "4 Fe at 2.43 Å and 6 Zn (4 at 2.59, 1 at 2.70 and 1 at 3.06 Å) [4 more Fe at 2.98 Å]", "Fe2": "9 Fe (4 at 2.43, 4 at 2.98 and 1 at 3.00 Å) and 5 Zn (4 at 2.59 and 1 at 2.70 Å)", "Zn1": "10 Fe (8 at 2.59 and 2 at 2.70 Å) and 4 Zn at 2.98 Å", "Zn2": "6 Fe (4 at 2.59, 1 at 2.70 and 1 at 3.06 Å) and 8 Zn (4 at 2.62 and 4 at 2.98 Å)"}, "lowest_mixture_of_other_formulas": [{"formula": "Fe4Zn9", "space_group": "I-43m", "share_of_atoms": 0.619, "formation_energy_eV_per_atom": -0.031, "structure_is_from": "the Materials Project"}, {"formula": "Fe", "share_of_atoms": 0.381}], "energy_above_that_mixture_meV_per_atom": 58}, "run_times": {"relaxation_and_ground_state": ["The learned potential PET-OMat, first guess at the structure, which DFT may not use (7 atoms): 7 s on 4 vCPUs (Intel Xeon).", "r²SCAN single point, 15 runs: from 4 s (7 atoms, 484 k-points, light settings) to 28 s (7 atoms, 484 k-points, spin-polarised, light settings) on 4 vCPUs, summing to 4.0 min.", "r²SCAN single point, 9 runs (14 atoms, spin-polarised): from 7 s (256 k-points, light settings) to 17 s (324 k-points, light settings) on 16 vCPUs, summing to 88 s.", "r²SCAN relaxation, 4 runs (spin-polarised): from 7 s (7 atoms, 484 k-points, 2 steps) to 22 s (7 atoms, 484 k-points, 14 steps) on 16 vCPUs, summing to 52 s.", "r²SCAN single point with band energies (14 atoms, 576 k-points, bands at 147 k-points, spin-polarised): 25 s on 16 vCPUs (AMD EPYC).", "Together these used 60 vCPU-minutes."]}}